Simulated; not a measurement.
{"conductor": "Cu (fcc)", "grain_boundary": "asymmetric 61.9° boundary (1 -5 5)/(-7 -1 1) (Σ17)", "series": ["Asymmetric high-angle grain boundaries in Cu (fcc)", "The asymmetric 61.9° boundary (1 -5 5)/(-7 -1 1) (Σ17) in cubic conductors"], "method_of_the_energies": "Plane-wave PAW DFT in our DFT code, at 0 K, without vibrations or spin–orbit coupling. The periodic cell has 180 atoms, and two boundaries about 15 Å apart, which an inversion makes alike. r²SCAN relaxed its atoms (to 0.015 eV/Å, on a coarser mesh, and without the program's test for saddles) and its third vector. The energies are single points on a mesh of 136 k-points in the whole zone, in 2 layers along the normal, with a Gaussian smearing of 0.15 eV extrapolated to none, and with the search for lower electronic states on. Those in PBEsol and RPBE are on r²SCAN's structures, scaled evenly to each method's own bulk volume. The plane waves fade out smoothly around 450 eV in r²SCAN, 450 eV in PBEsol and 450 eV in RPBE. The boundary's energy is the excess over the perfect crystal, on the same k-points in the plane, so that much of their error cancels.", "method_of_the_resistance": "Landauer transmission at zero bias between two semi-infinite perfect crystals, from plane-wave PAW DFT in our DFT code, in r²SCAN, PBEsol and LAK (the meta-GGA of Lebeda, Aschebrock and Kümmel), all on one structure. The junction's potential comes from a slab of 273 atoms, with about 15 Å or more of each crystal, k-points that span 38 Å or more, a Gaussian smearing of 0.1 eV and no search for lower electronic states. Each crystal's potential comes from a bulk run of its own. The plane waves fade out smoothly around 450 eV in r²SCAN, 360 eV in PBEsol and 570 eV in LAK. The conductance per area, G, is averaged over the electrons' energies at 300 K, with the atoms at rest, and is summed over 62 inequivalent k-points in r²SCAN, on a fixed mesh of 12×10. With G₁ and G₂ the perfect crystals' ballistic conductances, the specific resistance is 1/G − (1/G₁ + 1/G₂)/2, a formula that takes the arriving electrons' directions to be randomised. 1 fΩ m² is 10⁻¹⁵ Ω m². The junction is one boundary of the periodic cell, cut midway to the next on each side, and not relaxed again. The program's second, refined self-consistent run was left out.", "structure_found_by": "Learned potentials only proposed the structures. 2 independent searches, and one more from their best, made 3,759 trials on the learned NEP89 and PET-MAD-XS, many with annealing, that varied the grains' slide and the boundary's number of atoms. The learned PET-MAD ranked the best. r²SCAN relaxed 5 candidates, and this is the lowest that ended soundly, as the relaxation's mesh ranked them. No larger repeat was tried, and the search kept the boundary to a layer about 10 Å thick.", "tests": "These tests began from our usual meshes, which have a single layer of k-points along the normal. We tested one randomly drawn high-angle boundary in each of nine conductors, in r²SCAN. Grains about 1.7 times as thick changed the energy by at most 3%. Outside MoSi2, they changed the resistance by 4% in Cu and by under 2% in the rest. In six, 18 Å of each crystal in place of 11, and a finer sum over k-points, each changed the resistance by under 1%. MoSi2's changed by 7% with a longer slab and by 2% with a finer sum. Searches twice as long, from other seeds, changed the energy by at most 1.9% for eight boundaries in elemental metals and eight in compounds, but two of their resistances by 5 and 9%. For one boundary each in CoAl, RhAl, IrAl, NiSi and NiSi2, 22 Å of each crystal in place of 15 changed the resistance by at most 0.4%, though a crystal's potential had strayed by up to 0.5 eV. On 15 ordered grain boundaries in 11 conductors, 25 Å of each crystal in the slab changed the resistance by at most 0.5%. As a second code, SIESTA with TBtrans repeated 21 of our smaller general boundaries and faults in PBEsol, on the same structures and by the same formula. Of those, 9 had guests, and all were drawn at random. Our DFT code's whole resistance differed from SIESTA's by a median 0.9%, and by at most 19%.", "lab_check": "This method missed its lab check. As a share of what measured polycrystals show for each boundary crossed, which is itself uncertain by up to twofold, the median resistance of three to five clean general boundaries was about 110% in Al, 30% in Cu and 30% in Ni. Against less certain measurements it was about 110% in Ag, 50% in Au and 90% in Mo. In Zn the search gave too few boundaries to compare. Earlier studies by this method missed too, as real boundaries in bulk metals resisted more than the calculated ones. These energies haven't been compared with measurements.", "geometry": {"chosen": "At random, from the boundaries with unlike planes on the two sides that fit a small periodic cell, are turned by over 15° and lie over 10° from a symmetric one, leaving out those near Σ3 to Σ11. It stands for a general boundary, but isn't a draw from a real film's.", "lower grain": {"plane": "(1 -5 5)", "along_x": "[0 -1 -1]"}, "upper grain": {"plane": "(-7 -1 1)", "along_x": "[0 -1 -1]"}, "disorientation_deg": 61.9, "that_smallest_equivalent_rotation's_axis_from_the_boundary's_normal_deg": 37, "sigma": 17, "largest_strain_of_either_grain_in_the_plane_percent": 0.0, "r²SCAN_lattice_constants_A": [3.576, 3.576, 3.576]}, "energy_J_m2": {"r²SCAN": 0.64, "PBEsol": 0.67, "RPBE": 0.53}, "resistance": {"r²SCAN": {"specific_resistance_fOhm_m2": 0.145, "conductance_per_fOhm_m2": 0.9793, "perfect_crystal's_ballistic_conductance_per_fOhm_m2": {"lower grain": 1.16, "upper grain": 1.12}, "percent_of_channels_reflected": {"lower grain": 15.6, "upper grain": 12.9}, "percent_that_must_reflect_for_want_of_a_channel_at_the_same_wavevector_of_this_cell": {"lower grain": 7.0, "upper grain": 4.0}, "change_in_the_resistance_on_every_other_k_point_percent": 5.3}, "PBEsol": {"specific_resistance_fOhm_m2": 0.145, "conductance_per_fOhm_m2": 0.9822, "perfect_crystal's_ballistic_conductance_per_fOhm_m2": {"lower grain": 1.16, "upper grain": 1.13}, "percent_of_channels_reflected": {"lower grain": 15.5, "upper grain": 12.9}, "percent_that_must_reflect_for_want_of_a_channel_at_the_same_wavevector_of_this_cell": {"lower grain": 7.0, "upper grain": 4.0}, "change_in_the_resistance_on_every_other_k_point_percent": 5.8}, "LAK": {"specific_resistance_fOhm_m2": 0.148, "conductance_per_fOhm_m2": 0.9737, "perfect_crystal's_ballistic_conductance_per_fOhm_m2": {"lower grain": 1.16, "upper grain": 1.12}, "percent_of_channels_reflected": {"lower grain": 15.9, "upper grain": 13.0}, "percent_that_must_reflect_for_want_of_a_channel_at_the_same_wavevector_of_this_cell": {"lower grain": 7.0, "upper grain": 4.0}, "change_in_the_resistance_on_every_other_k_point_percent": 6.1}}, "its_range_across_methods_as_percent_of_their_mean": 2.6, "resistivity_that_one_such_boundary_across_a_line_every_10_nm_would_add_uOhm_cm": {"r²SCAN": 1.45, "PBEsol": 1.45, "LAK": 1.48}, "resistance_over_that_of_a_wall_that_scatters_every_electron_at_random": {"r²SCAN": 0.17, "PBEsol": 0.17, "LAK": 0.17}, "another_form_of_this_boundary": {"about": "In r²SCAN, the next form, as the relaxation's mesh ranked them.", "energy_J_m2": 0.76, "specific_resistance_fOhm_m2": 0.167}, "the_boundary": {"about": "In r²SCAN, against the perfect crystal with as many atoms. An atom is disturbed if its dozen or so nearest neighbours lie, as a root mean square, over 0.25 Å from their places on either side.", "repeat's_area_A2": 68.5, "excess_volume_A3_per_A2": 0.15, "disturbed_atoms_per_nm2": 30.7, "thickness_of_their_layer_A": 3.2, "change_in_pairs_within_3.05_A_per_nm2": {"Cu–Cu": -8.8}, "shortest_distances_A": {"Cu–Cu": {"here": 2.37, "in_the_bulk": 2.53}}, "roomiest_hole's_distance_to_its_atoms_A": {"here": 2.08, "in_the_bulk": 1.79}}, "structure": {"repeat_in_the_plane_A": [[7.5851, 0.0, 0.0], [1.2642, 9.0281, 0.0]], "lower_crystal": {"fills_the_heights_below_A": -0.25, "vectors_A": [[-2.5284, 0.0, 0.0], [-1.2642, -9.0281, 0.0], [0.0, 3.5404, 0.5007]], "atoms_A": [["Cu", 5.057, 0.0, 0.0]]}, "atoms_between_A": [["Cu", 5.057, 0.0, 0.0], ["Cu", 0.0, 0.0, 0.0], ["Cu", 2.528, 0.0, 0.0], ["Cu", 2.528, 3.547, 0.502], ["Cu", 5.057, 3.547, 0.501], ["Cu", 7.585, 3.547, 0.502], ["Cu", 2.528, 7.074, 1.0], ["Cu", 7.585, 7.074, 1.0], ["Cu", 5.056, 7.074, 1.0], ["Cu", 3.792, 1.59, 1.496], ["Cu", 1.264, 1.59, 1.496], ["Cu", 6.321, 1.59, 1.496], ["Cu", 6.32, 5.151, 2.017], ["Cu", 1.264, 5.151, 2.017], ["Cu", 3.792, 5.151, 2.017], ["Cu", 6.32, 8.647, 2.498], ["Cu", 1.263, 8.647, 2.498], ["Cu", 3.792, 8.647, 2.498], ["Cu", 2.528, 3.203, 2.987], ["Cu", 5.056, 3.203, 2.987], ["Cu", 7.584, 3.203, 2.987], ["Cu", 7.584, 6.738, 3.544], ["Cu", 5.056, 6.738, 3.545], ["Cu", 2.527, 6.738, 3.545], ["Cu", 3.791, 1.193, 3.96], ["Cu", 6.32, 1.193, 3.961], ["Cu", 1.263, 1.193, 3.961], ["Cu", 6.32, 4.843, 4.528], ["Cu", 1.263, 4.843, 4.529], ["Cu", 3.792, 4.843, 4.529], ["Cu", 1.263, 8.274, 5.055], ["Cu", 3.791, 8.274, 5.055], ["Cu", 6.32, 8.274, 5.055], ["Cu", 2.527, 2.804, 5.399], ["Cu", 7.584, 2.804, 5.399], ["Cu", 5.055, 2.804, 5.399], ["Cu", 7.584, 6.389, 6.271], ["Cu", 5.055, 6.389, 6.271], ["Cu", 2.527, 6.389, 6.272], ["Cu", 3.791, 0.951, 6.439], ["Cu", 1.262, 0.951, 6.439], ["Cu", 6.319, 0.951, 6.439], ["Cu", 1.262, 4.273, 6.885], ["Cu", 6.319, 4.273, 6.885], ["Cu", 3.791, 4.273, 6.885], ["Cu", 6.319, 8.236, 7.564], ["Cu", 3.791, 8.236, 7.564], ["Cu", 1.262, 8.236, 7.564], ["Cu", 2.526, 2.341, 8.057], ["Cu", 7.583, 2.342, 8.057], ["Cu", 5.055, 2.341, 8.057], ["Cu", 2.526, 4.718, 8.865], ["Cu", 5.054, 4.718, 8.865], ["Cu", 7.583, 4.719, 8.864], ["Cu", 5.056, 7.054, 9.244], ["Cu", 2.527, 7.055, 9.244], ["Cu", 7.584, 7.056, 9.245], ["Cu", 1.262, 0.554, 9.422], ["Cu", 3.791, 0.554, 9.423], ["Cu", 6.319, 0.555, 9.422], ["Cu", 6.319, 3.009, 10.155], ["Cu", 3.79, 3.008, 10.155], ["Cu", 1.262, 3.009, 10.154], ["Cu", 3.791, 5.538, 10.803], ["Cu", 6.319, 5.538, 10.803], ["Cu", 1.262, 5.538, 10.803], ["Cu", 6.319, 8.039, 11.143], ["Cu", 3.791, 8.039, 11.143], ["Cu", 1.263, 8.039, 11.143], ["Cu", 2.526, 1.413, 11.578], ["Cu", 5.055, 1.413, 11.578], ["Cu", 7.583, 1.414, 11.578], ["Cu", 2.527, 3.895, 12.178], ["Cu", 5.055, 3.895, 12.178], ["Cu", 7.584, 3.895, 12.178], ["Cu", 5.055, 6.445, 12.727], ["Cu", 2.527, 6.445, 12.727], ["Cu", 7.584, 6.445, 12.727], ["Cu", 2.527, 8.893, 13.158], ["Cu", 7.584, 8.893, 13.158], ["Cu", 5.056, 8.893, 13.158], ["Cu", 6.32, 2.305, 13.627], ["Cu", 3.792, 2.304, 13.627], ["Cu", 1.263, 2.304, 13.627], ["Cu", 1.263, 4.813, 14.166], ["Cu", 6.32, 4.813, 14.166], ["Cu", 3.792, 4.813, 14.166], ["Cu", 1.263, 7.315, 14.712], ["Cu", 3.792, 7.315, 14.713], ["Cu", 6.32, 7.315, 14.712], ["Cu", 5.056, 0.743, 15.17], ["Cu", 2.528, 0.743, 15.17], ["Cu", 7.584, 0.743, 15.17]], "upper_crystal": {"fills_the_heights_above_A": 15.42, "vectors_A": [[-2.5284, 0.0, 0.0], [1.2642, -9.0281, 0.0], [0.0, 2.4783, 0.5007]], "atoms_A": [["Cu", 5.056, 0.743, 15.17]]}}, "run_times": ["r²SCAN relaxation of the bulk, in our DFT code (1 atoms): 6 s on 16 vCPUs (AMD EPYC).", "search for the boundary's low forms, on the learned potentials NEP89, PET-MAD-XS and PET-MAD, 3 runs: 1,840 to 1,880 s each on 32 vCPUs (AMD EPYC, Intel Xeon).", "r²SCAN relaxation of a form of the boundary, in our DFT code, 5 runs (177 to 182 atoms): 29 to 43 s each on one H100.", "r²SCAN single points of the grains' perfect crystals, in our DFT code, 2 runs (1 atoms): 9 to 20 s each on one H100.", "r²SCAN single point of the bicrystal, in our DFT code, 2 runs (178 to 180 atoms): 85 to 91 s each on one H100.", "PBEsol relaxation of the bulk, in our DFT code (1 atoms): 6 s on 16 vCPUs (AMD EPYC).", "PBEsol single point of the bicrystal, in our DFT code (180 atoms): 62 s on one H100.", "PBEsol single points of the grains' perfect crystals, in our DFT code (1 atoms): 14 s on one H100.", "RPBE relaxation of the bulk, in our DFT code (1 atoms): 6 s on 16 vCPUs (AMD EPYC).", "RPBE single point of the bicrystal, in our DFT code (180 atoms): 80 s on one H100.", "RPBE single points of the grains' perfect crystals, in our DFT code (1 atoms): 21 s on one H100.", "r²SCAN transmission in our DFT code, 2 runs (272 to 273 atoms): 106 to 112 s each on one H100.", "PBEsol transmission in our DFT code (273 atoms): 96 s on one H100.", "LAK transmission in our DFT code (273 atoms): 138 s on one H100."]}